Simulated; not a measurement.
{"formula": "MgZn2TeO6", "space_group": "C2/c", "property": "electric field gradients and quadrupole couplings", "method": {"name": "r²SCAN", "program": "dft", "known_error": "In our tests on 74 crystals, 83 quadrupole couplings of various elements lay typically 10% from the measured ones, and within 25% four times in five, though small ones can be far off."}, "notes": ["The gradients are for atoms at rest. Vzz is the tensor's principal value of largest size. A coupling is the size of eQVzz/h, for the isotope's tabulated quadrupole moment Q (Stone, IAEA, INDC(NDS)-0833, 2021). A site's number counts its element's sites in the structure's order.", "Spin–orbit coupling is left out, which can move the gradients at and beside Te. In our tests it moved some heavy elements' by next to nothing, and Bi's in Bi₂Se₃ by over half.", "The remaining notes are on the crystal's structure and ground state.", "The gap in r²SCAN is typically 20 to 30% too narrow, by our tests."], "caution": "Some of these results are doubtful; see the notes after them.", "structure": {"cell": {"a": 9.642, "b": 8.989, "c": 5.307, "beta": 97.73}, "sites": [["Mg", "4e", 0, 0.0862, 0.25], ["Zn", "8f", 0.1866, 0.4026, 0.2977], ["Te", "4e", 0, 0.7377, 0.25], ["O", "8f", 0.1047, 0.2463, 0.0799], ["O", "8f", 0.1086, 0.0973, 0.6258], ["O", "8f", 0.1258, 0.406, 0.6387]], "relaxed_in": "r²SCAN", "starting_structure": "a guess, made by putting other elements into another crystal's structure, and relaxing or resizing it with learned potentials"}, "values": {"sites": {"Mg": {"Vzz_1e21_V_per_m2": 1.29, "asymmetry": 0.31, "isotope": "25Mg", "quadrupole_coupling_size_MHz": 6.21, "highest_NQR_line_MHz": 1.83}, "Zn": {"Vzz_1e21_V_per_m2": -2.81, "asymmetry": 0.88, "Vzz_axis": "at 31° to its shortest bond (to O)", "isotope": "67Zn", "quadrupole_coupling_size_MHz": 8.29, "highest_NQR_line_MHz": 2.24}, "Te": {"Vzz_1e21_V_per_m2": -7.26, "asymmetry": 0.14}, "O1": {"Vzz_1e21_V_per_m2": 12.4, "asymmetry": 0.51, "isotope": "17O", "quadrupole_coupling_size_MHz": 7.68, "highest_NQR_line_MHz": 2.2}, "O2": {"Vzz_1e21_V_per_m2": 9.04, "asymmetry": 0.5, "isotope": "17O", "quadrupole_coupling_size_MHz": 5.6, "highest_NQR_line_MHz": 1.61}, "O3": {"Vzz_1e21_V_per_m2": 11.8, "asymmetry": 0.81, "isotope": "17O", "quadrupole_coupling_size_MHz": 7.31, "highest_NQR_line_MHz": 1.99}}}, "ground_state": {"method": "r²SCAN", "program": "dft", "energy_above_hull_meV_per_atom": 0, "magnetic_order": "none"}, "notes_on_the_results": {"notes": ["Where the asymmetry is near 1, Vzz's sign and axis say little."]}, "run_times": {"this_property": ["r²SCAN single point with electric field gradients (20 atoms, 180 k-points): 10 s on 16 vCPUs (AMD EPYC)."]}}